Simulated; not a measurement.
{"formula": "NaGeTaO5", "space_group": "C2/c", "property": "pair of antisites", "of": {"defect": "Ge and Ta on each other's sites", "charge": 0}, "method": {"name": "r²SCAN supercell, relaxed in a fixed cell", "program": "dft", "known_error": "It wasn't checked against measurement; in our tests larger cells changed it by up to 0.52 eV, and may change it by more where the two atoms aren't neighbours or leave their sites."}, "notes": ["Two nearby atoms of unlike elements, from among Ge, Na and Ta, were exchanged in a supercell of 80 atoms that repeats every 10.4 Å, and all atoms were relaxed in the fixed cell.", "Only the neutral defect was calculated, though in a crystal with a gap a charged one may cost less.", "The values leave out spin–orbit coupling.", "The remaining notes are on the crystal's structure and ground state.", "In a wide-gap oxide of Ti, V, Nb, Ta, Mo or W, the gap in r²SCAN is typically 0 to 15% below the measured edge of absorption, by our tests."], "structure": {"cell": {"a": 6.851, "b": 8.914, "c": 7.412, "beta": 114.89}, "sites": [["Na", "4e", 0, 0.3264, 0.25], ["Ge", "4e", 0, 0.6823, 0.25], ["Ta", "4a", 0, 0, 0], ["O", "4e", 0, 0.0665, 0.25], ["O", "8f", 0.0976, 0.2058, 0.6118], ["O", "8f", 0.1957, 0.4391, 0.911]], "relaxed_in": "r²SCAN", "starting_structure": "a measured one from the Crystallography Open Database"}, "values": {"energy_to_exchange_two_nearby_atoms_eV": 1.37}, "ground_state": {"method": "r²SCAN", "program": "dft", "energy_above_hull_meV_per_atom": 0, "magnetic_order": "none"}, "notes_on_the_results": {"notes": ["The cheapest pair is Ge–Ta (3.53 Å), whose exchange takes 1.37 eV.", "The mean distance to the atoms that were nearest to each site goes from 1.75 to 1.85 Å with Ta on Ge's site (4 O) and from 1.98 to 1.90 Å with Ge on Ta's site (6 O).", "The crystal's gap in r²SCAN is 4.06 eV, and the swap leaves no level deep in it, and no free electrons or holes.", "A learned potential (PET-OMat) gave DFT its first guesses, and found no other low minimum by pushing the atoms around this pair, leaving aside any in which it goes back. Also relaxed: Ge–Ta (3.38 Å), 0.08 eV higher. Further pairs were relaxed only with that potential, which puts Ge–Na (3.17 Å), Na–Ta (3.45 Å) and Na–Ta (3.50 Å) higher, though it can misrank them."]}, "run_times": {"this_property": ["The learned potential PET-OMat, relaxations of a supercell with an antisite pair (80 atoms, 5 defect positions): 98 s on 16 vCPUs (AMD EPYC).", "r²SCAN relaxation in a fixed cell, 3 runs (80 atoms, 8 k-points): from 39 s to 46 s (both of those: 6 steps) on 16 vCPUs (AMD EPYC), summing to 2.1 min.", "r²SCAN single point, 6 runs (80 atoms): from 30 s (8 k-points, spin-polarised) to 57 s (3×3×3 k-mesh) on 16 vCPUs (AMD EPYC), summing to 4.1 min.", "r²SCAN single point, 2 runs (16 atoms): 10 s (40 k-points) and 21 s (135 k-points) on 4 vCPUs (AMD EPYC).", "Together these used 2.1 vCPU-hours.", "Its runs, timed or not, include those on the perfect crystal."]}}